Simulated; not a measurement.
{"material": "amorphous Hf₈₈Si₁₂ oxynitride with 50% N", "nominal_atomic_percent": {"Hf": 33.85, "N": 30.77, "O": 30.77, "Si": 4.62}, "how_its_cells_were_made": "The learned potential PET-MAD-S 1.6 cooled 6 melts of about 102 atoms (starting temperature 4300 to 4500 K) at 95 to 99 K/ps, with its pressure corrected to DFT's, to 45% of their starting temperature, and then to 300 K in a few ps. VASP, in r²SCAN+rVV10 without spin, then relaxed each glass's atoms and volume at 0 K. Springs kept the hot anions from pairing. So fast a quench leaves more disorder than a real glass has, and the composition may really crystallise or unmix.", "cell": "Number 2 of 6. One cell's values scatter about the glass's.", "atoms_in_the_cell": {"Hf": 35, "N": 32, "O": 32, "Si": 5}, "structure": {"method": "A learned potential's quench, last relaxed in r²SCAN+rVV10 by our DFT code.", "cubic_cell_side_angstrom": 10.899, "positions_angstrom": {"Hf": [[8.22, 2.71, 9.73], [4.3, 1.27, 8.44], [7.48, 8.4, 7.55], [7.37, 5.15, 1.51], [3.96, 4.33, 2.62], [9.41, 2.79, 6.22], [5.11, 4.61, 10.34], [10.54, 5.44, 1.07], [0.54, 0.22, 3.55], [2.4, 9.28, 8.74], [0.24, 0.33, 10.75], [8.66, 5.5, 8.86], [8.74, 1.5, 2.44], [7.69, 10.53, 10.58], [0.42, 3.26, 3.32], [6.56, 7.23, 4.56], [1.32, 8.69, 1.6], [1.71, 0.65, 6.47], [0.99, 3.34, 8.08], [5.39, 1.8, 0.6], [3.64, 0.89, 3.41], [9.67, 10.85, 7.71], [6.69, 3.45, 4.01], [10.33, 8.22, 9.39], [3.77, 6.02, 7.02], [9.05, 8.6, 2.06], [3.3, 3.31, 5.61], [5.45, 7.91, 1.79], [2.46, 6.19, 10.34], [6.57, 0.68, 5.59], [5.47, 7.7, 9.75], [4.62, 9.11, 6.15], [9.2, 5.35, 3.96], [2.29, 3.07, 0.2], [1.36, 5.6, 4.87]], "N": [[9.35, 7.04, 7.71], [3.53, 5.92, 4.97], [4.2, 2.61, 10.04], [2.03, 4.74, 6.78], [8.94, 6.49, 1.98], [10.69, 9.08, 3.21], [8.51, 9.47, 8.96], [9.58, 3.66, 8.23], [7.41, 3.57, 5.92], [0.02, 1.58, 7.07], [4.18, 6.13, 9.17], [1.94, 10.12, 0.14], [5.8, 3.66, 1.33], [8.58, 3.61, 2.87], [0.1, 5.37, 3.08], [5.69, 1.78, 7.08], [2.0, 7.7, 3.54], [4.77, 8.31, 4.06], [2.26, 4.0, 3.77], [10.5, 4.16, 5.19], [0.57, 10.03, 8.44], [0.28, 7.31, 5.53], [6.05, 6.33, 0.47], [6.78, 3.9, 8.81], [3.84, 8.31, 0.37], [10.32, 9.1, 0.4], [6.64, 5.5, 3.54], [3.34, 4.78, 0.63], [10.77, 1.06, 1.76], [2.01, 1.51, 4.56], [2.73, 2.19, 7.36], [4.73, 2.81, 4.09]], "O": [[9.89, 6.41, 10.17], [1.16, 1.92, 9.82], [9.33, 0.91, 9.65], [7.14, 8.35, 2.91], [4.59, 10.86, 1.4], [5.6, 9.02, 8.2], [8.53, 7.04, 5.19], [4.65, 0.01, 4.94], [8.33, 0.94, 6.55], [8.27, 10.48, 1.67], [8.65, 4.34, 10.87], [1.4, 7.6, 9.22], [3.18, 8.01, 7.15], [3.98, 10.52, 9.69], [4.88, 4.27, 6.82], [7.16, 1.35, 3.77], [6.35, 0.94, 9.78], [7.04, 6.83, 8.84], [2.27, 10.39, 2.74], [1.44, 4.56, 9.7], [7.67, 1.79, 0.68], [6.67, 9.58, 5.94], [3.36, 10.49, 7.27], [6.49, 9.0, 0.2], [1.15, 6.8, 0.92], [1.14, 9.88, 5.28], [5.7, 7.18, 6.39], [10.0, 1.57, 4.22], [9.3, 9.23, 6.38], [4.1, 6.43, 2.45], [0.6, 3.62, 1.27], [3.4, 2.25, 1.76]], "Si": [[9.73, 7.65, 6.21], [0.83, 8.47, 4.48], [3.63, 10.02, 0.32], [6.25, 3.42, 7.21], [3.57, 7.15, 3.84]]}}, "density": {"method": "The volume that VASP's r²SCAN+rVV10 gave after the learned potential's quench.", "known_error": "It was 4% from the measured density (root mean square) in 45 oxide glasses and dense films.", "g_per_cm3": 9.42}, "thermal_conductivity": {"method": "Calculated by the harmonic theory of Allen and Feldman, in r²SCAN+rVV10 without spin, by our plane-wave PAW DFT code. That relaxed the cell's atoms again at its volume, to 0.003 eV/Å, and found its force constants by perturbation theory, at 500 eV and Γ. They were interpolated to 4×4×4 wavevectors, with the long-ranged forces of the Born charges. A mode's diffusivity sums its couplings to the others by the heat flux, and we gave that sum's delta function a Gaussian's standard deviation of 1.1 meV, which is four spacings of the lower half of the modes. The modes have Bose–Einstein statistics, and the structure is frozen at every temperature. Anharmonicity, the long free paths of sound waves, any electrons' heat and a film's interfaces are left out.", "known_error": "It usually reads low, and it failed its check on films. For about 55 bulk oxide glasses at room temperature, it gave a median 0.8 of the measured value, and 0.65 to 1.1 for eight in ten. About a quarter of those were measured as diffusivities, which we multiplied by our own heat capacities. For 19 oxide and nitride films the median was 0.8 too, but that range was 0.5 to 1.6, and it predicted the changes between one laboratory's films no better than assuming none. In–Zn and In–Ga–Zn oxides read 0.45 to 0.75, and no oxide of Hf or Zr could be checked. Other temperatures are nearly unchecked, and the cold values can be much lower still, as Si₃N₄'s was at 100 K.", "at_300_k_w_per_m_k": 0.788, "along_x_y_and_z_at_300_k_w_per_m_k": [0.788, 0.808, 0.768], "by_temperature_w_per_m_k": {"100 K": 0.388, "150 K": 0.532, "200 K": 0.645, "250 K": 0.728, "300 K": 0.788, "400 K": 0.864, "500 K": 0.907, "600 K": 0.933}}, "dielectric_response": {"method": "Perturbation theory in r²SCAN+rVV10 by our DFT code, on a shifted 2×2×2 mesh, with the ions' part from the harmonic modes at Γ. One soft mode can dominate that part in a cell.", "known_error": "These weren't themselves checked against measurements. In 356 oxide cells both constants were a median 2% above those of a method in VASP, whose static constant erred by about 25% against measured oxides. That one was 1.6 to 1.8 times too high for five of nine films with much La or Zr, and only 0.4 to 0.6 of the four highest measured constants, those of Nb₂O₅, SrTa₂O₆, LaLuO₃ and a bismuth borate.", "electronic_dielectric_constant": 5.83, "static_dielectric_constant": 26.9, "mean_born_charges_e": {"Hf": 4.93, "N": -3.22, "O": -2.71, "Si": 3.45}}, "run_times": ["r²SCAN+rVV10 relaxation, perturbation theory with a field and Allen–Feldman sums in our DFT code (104 atoms): 1,151 s on 16 vCPUs (AMD EPYC)."]}